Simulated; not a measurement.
{"step": "Mo((CH3)3CN)(N(CH3)2)2* → Mo(N(CH3)2)2* + (CH3)3CN*", "face": "Mo₅Si₃(110)", "about": "Part of a network of reactions for the thermal atomic layer deposition of Mo5Si3 on itself. The slab was cut from the crystal at rev-vdW-DF2's lattice (a = 9.661, c = 4.905 Å), and is 6.8 Å thick, with its lowest 39% of atoms held and Si outermost. In rev-vdW-DF2 it had the lowest surface energy of 18 endings of 3 low-index faces that aren't polar, each in its smallest cell, at chemical potentials midway between those of the film's equilibria with its two neighbouring solids. In rev-vdW-DF2's tests of this slab with Cl, CO and an adatom, a finer k-mesh than the energies' moved an energy of adsorption by up to 0.01 eV (0.7%), a wider cell (where the site was the same) by 0.010 eV (0.5%), and more held layers by 0.11 eV (5.8%), where the percentages are of those energies' mean size.", "method": "Plane-wave PAW DFT in our DFT code. rev-vdW-DF2 made the structures and vibrations, from starts that learned potentials proposed, and r²SCAN+rVV10, optB88-vdW and RPBE are single points on those structures. optB88-vdW is close kin to rev-vdW-DF2, so their agreement shows little, and RPBE has no dispersion, so it binds large fragments too weakly. A star marks what is adsorbed. Each fragment is alone in its cell on a clean face, where a film that grows is crowded and rough. Energies are electronic, with no zero-point energy unless they say so. The slab is Mo50Si40, with its lowest 35 atoms held, in a cell of 1.68 nm² by 25 Å, with a dipole correction. Its k-mesh is 2×2 shifted for structures and 3×3 shifted for energies, which are extrapolated from a Gaussian smearing of 0.2 eV. Each energy had a search for lower electronic states. rev-vdW-DF2's also tested for a magnet, and the other methods have spin only where it found one. Wavenumbers are with the slab held still, so by the reduced mass the stretch of a bond to one of its atoms is too low, by up to about half where that atom is much the lighter. Reactants and products are each at their lowest found, and apart, from runs that aren't among those timed here. Atoms count as bonded within 1.22 times the sum of their covalent radii plus 0.1 Å, and hollows of different stacking aren't told apart.", "search": "The learned potential PET-MAD began 18 scans and 40 guesses with the bonds half made, and refined the lowest, which it also tried at 24 other places. Another learned potential climbed from 32 copies of the lowest tops. DFT tried 3 of the lowest paths, and a lower one may exist. Moves between sites and conformers are taken to be faster than the step. One calculator jumped between all these structures, which is the likely cause of any warning on its trajectory's energy.", "known_errors": ["Against 15 barriers of small molecules on Ru, Rh, Ir and NiAl, derived from measurements (three are those of functionals that match molecular beams, one of them RPBE), the mean absolute error was 0.41 eV (46% of the mean size) in rev-vdW-DF2, 0.50 (55%) in r²SCAN+rVV10, 0.35 (39%) in optB88-vdW and 0.16 (18%) in RPBE. On average rev-vdW-DF2 put the 7 from the gas 0.56 eV (77%) too low, the 5 splittings on the surface 0.29 eV (31%) too low and the 3 recombinations 0.28 eV (22%) too high. In rev-vdW-DF2, 29 differences between them of over 0.2 eV (0.87 on average) were 58% off, and 86% had the right sign. So rev-vdW-DF2 missed our pass mark (0.2 eV and 25%, with differences under 50% off and 85% right in sign). RPBE met it. Trends between faces are barely tested. No measured case had a halogen, a precursor or a large ligand, or was on Mo or a silicide.", "In all 26 whole reactions that were checked against tabulated enthalpies (of metal halides, carbonyls and RuO₄), all four methods put the way from the gaseous precursor to the film too far uphill, by a mean 1.6 to 1.9 eV a molecule (47% to 57% of the mean size). Their spread doesn't show this error, and how it's shared among the steps is unknown.", "A random 162 steps were searched again on PET-MAD alone, about three times as hard and from another seed. In rev-vdW-DF2 its top was over 0.1 eV lower (about 14% of a typical barrier) in 24, and that much higher in 11. Only 10 of the lower ones were converged saddles that lead to the products, and those were at most 0.5 eV lower.", "As a test of the program alone, VASP made r²SCAN+rVV10 single points on the same structures for 1099 steps of smaller fragments without spin. Its barriers differed from our DFT code's by a mean 0.004 eV (0.6% of their mean size), and by at most 0.03."], "outcome": "In DFT a rough band between a minimum of the reactants and one of the products showed no saddle above both, so the top is the highest minimum on it.", "top_above_the_reactants_eV": {"rev-vdW-DF2": 0.39, "r²SCAN+rVV10": 0.46, "optB88-vdW": 0.43, "RPBE": 0.53, "range": "0.14 eV, 31% of their mean size (0.07 eV without RPBE)"}, "reaction_energy_eV": {"rev-vdW-DF2": -0.9, "r²SCAN+rVV10": -0.93, "optB88-vdW": -0.84, "RPBE": -1.0, "range": "0.16 eV, 17% of their mean size (0.09 eV without RPBE)", "signs": "agree"}, "rates": {"about": "By transition-state theory, at kT/h over the highest in free energy of the top and the two sides, with no tunnelling, diffusion or count of equivalent paths. Where two fragments meet, a constant is per site, and is to be multiplied by both coverages. The adsorbate's atoms vibrate harmonically on a rigid slab, with imaginary modes and those under 50 cm⁻¹ raised to that, which understates the entropy of what is loosely bound.", "°C": [200, 300, 400], "forward": {"rev-vdW-DF2_zero_point_change_to_the_top_eV": -0.04, "rev-vdW-DF2_prefactor_over_the_top_at_300_°C_per_s": "2.3e+13", "log10_rate_constant_per_s": {"rev-vdW-DF2": [9.5, 10.2, 10.8], "r²SCAN+rVV10": [8.8, 9.7, 10.3], "optB88-vdW": [9.1, 10.0, 10.5], "RPBE": [8.1, 9.1, 9.8], "range": [1.4, 1.1, 1.0], "range_without_RPBE": [0.7, 0.5, 0.5]}}, "backward": {"rev-vdW-DF2_zero_point_change_to_the_top_eV": 0.01, "rev-vdW-DF2_prefactor_over_the_top_at_300_°C_per_s": "2.7e+12", "log10_rate_constant_per_s": {"rev-vdW-DF2": [-1.6, 0.9, 2.7], "r²SCAN+rVV10": [-2.6, 0.1, 2.0], "optB88-vdW": [-1.2, 1.2, 2.9], "RPBE": [-4.0, -1.1, 1.0], "range": [2.8, 2.3, 1.9], "range_without_RPBE": [1.4, 1.1, 0.9]}}}, "in_rev-vdW-DF2": {"apart": {"Mo((CH3)3CN)(N(CH3)2)2*": "Mo to 3 Mo and 3 Si; N to 2 Mo; N to 1 Si", "Mo(N(CH3)2)2*": "Mo to 3 Mo and 3 Si; H to 1 Mo; N to 1 Mo", "(CH3)3CN*": "N to 2 Mo and 1 Si"}, "along_the_path": {"before": {"eV_against_the_top_on_the_structures_mesh": 0.0, "parting_Mo1–N15_Å": 2.34, "bonded": "Mo to 3 Mo and 3 Si; N to 2 Mo; C to 1 Mo; H to 1 Mo; N to 1 Mo"}, "top": {"eV_against_the_top_on_the_structures_mesh": 0.0, "parting_Mo1–N15_Å": 2.34, "bonded": "Mo to 3 Mo and 3 Si; N to 2 Mo; C to 1 Mo; H to 1 Mo; N to 1 Mo"}, "after": {"eV_against_the_top_on_the_structures_mesh": -0.87, "parting_Mo1–N15_Å": 4.1, "bonded": "Mo to 3 Mo and 3 Si; N to 2 Mo and 1 Si; C to 1 Mo; H to 1 Mo; N to 1 Mo"}}, "at_the_top": {"bonds_to_the_slab_Å": {"Mo1–Si(s)": [2.52, 2.56, 2.63], "Mo1–Mo(s)": [2.97, 3.08, 3.15], "N15–Mo(s)": [2.05, 2.25], "C16–Mo(s)": [2.61], "H17–Mo(s)": [2.1], "N20–Mo(s)": [2.21]}, "own_bonds_Å": {"C2–C6": 1.54, "C6–C7": 1.54, "C6–C11": 1.53, "Mo1–N15": 2.34, "C6–N15": 1.52, "Mo1–N20": 2.29, "C16–N20": 1.45, "N20–C21": 1.48, "Mo1–N29": 2.01, "C25–N29": 1.46, "N29–C30": 1.46}, "bader_charge_e": -0.6, "bader_charges_e": {"Mo1": 1.06, "C2": 0.02, "C6": 0.31, "C7": 0.01, "C11": -0.0, "N15": -1.13, "C16": 0.24, "N20": -1.07, "C21": 0.3, "C25": 0.33, "N29": -1.0, "C30": 0.32}, "work_function_eV": {"clean": 4.94, "with_it": 3.91}, "d_band_centre_of_the_bonded_atoms_when_clean_eV": -0.34, "largest_move_of_a_slab_atom_Å": 0.28, "wavenumbers_cm-1": "63 68 85 97 107 117 119 137 149 160 177 184 207 217 221 228 235 239 264 269 296 311 322 328 336 360 367 399 418 442 468 490 507 527 533 756 830 886 898 905 920 922 991 995 1000 1003 1039 1055 1085 1094 1111 1113 1129 1165 1184 1187 1200 1313 1323 1332 1359 1374 1381 1390 1397 1407 1409 1415 1418 1422 1424 1431 1432 1441 1446 1456 1459 1486 2637 2807 2867 2876 2885 2904 2918 2924 2926 2941 2946 2962 2987 2998 3006 3010 3028 3030 3033 3041 3114", "structure_Å": "Mo1 0.00 0.00 0.98; C2 2.78 -1.18 3.02; H3 1.72 -1.43 3.03; H4 3.31 -2.03 2.57; H5 3.13 -1.05 4.05; C6 3.05 0.10 2.20; C7 2.59 1.36 2.94; H8 2.91 2.26 2.40; H9 3.05 1.39 3.94; H10 1.50 1.41 3.05; C11 4.57 0.26 2.08; H12 5.05 -0.57 1.56; H13 4.84 1.20 1.58; H14 4.99 0.31 3.10; N15 2.34 -0.09 0.87; C16 -0.98 -2.96 1.50; H17 -0.07 -3.11 0.86; H18 -1.73 -3.77 1.36; H19 -0.55 -3.13 2.52; N20 -1.55 -1.65 1.30; C21 -2.63 -1.52 2.31; H22 -3.48 -2.17 2.03; H23 -2.98 -0.48 2.38; H24 -2.28 -1.84 3.30; C25 -0.38 -0.33 4.02; H26 -0.21 -1.37 3.73; H27 0.46 -0.02 4.67; H28 -1.31 -0.27 4.62; N29 -0.44 0.56 2.86; C30 -0.89 1.87 3.32; H31 -1.92 1.80 3.72; H32 -0.25 2.23 4.15; H33 -0.87 2.61 2.52; Mo(s) -0.55 0.80 -2.01; Si(s) 0.55 -1.43 -1.07; Mo(s) 2.11 1.07 -0.81; Mo(s) -2.13 -1.32 -0.80; Si(s) -0.03 2.33 0.04; Si(s) -2.14 1.19 0.02; Mo(s) 3.31 -1.28 -0.77; Mo(s) -0.85 -3.81 -0.96"}}, "notes": ["Whatever has over nine atoms other than H is in a wider cell than the rest. Each energy is taken against its own cell's clean slab.", "Another path has a saddle in rev-vdW-DF2, at +0.02 eV from this top."], "run_times": ["a search for a fragment's poses with the learned potential PET-MAD (123 atoms): 1,480 s on 16 vCPUs (AMD EPYC).", "a search for a step's saddles with the learned potential PET-MAD (123 atoms): 1,196 s on 16 vCPUs (Intel Xeon).", "rev-vdW-DF2 search for a saddle and its ends in our DFT code, with the learned potential PET-MAD choosing the steps, 2 runs (123 atoms): 1,006 to 3,358 s each on 16 vCPUs (AMD EPYC, Intel Xeon).", "rev-vdW-DF2 relaxation of a slab in our DFT code (90 atoms): 49 s on 16 vCPUs (AMD EPYC).", "rev-vdW-DF2 single point on a slab in our DFT code, with a search for lower electronic states, 3 runs (90 to 123 atoms): 79 to 1,259 s each on 16 vCPUs (AMD EPYC, Intel Xeon).", "r²SCAN+rVV10 single point on a slab in our DFT code, with a search for lower electronic states, 2 runs (90 to 123 atoms): 182 to 700 s each on 16 vCPUs (AMD EPYC, Intel Xeon).", "optB88-vdW single point on a slab in our DFT code, with a search for lower electronic states, 2 runs (90 to 123 atoms): 111 to 248 s each on 16 vCPUs (AMD EPYC, Intel Xeon).", "RPBE single point on a slab in our DFT code, with a search for lower electronic states, 2 runs (90 to 123 atoms): 86 to 123 s each on 16 vCPUs (AMD EPYC, Intel Xeon).", "searches for saddles and their ends with a learned potential, and not DFT (123 atoms): 20 s on one shared H100.", "rev-vdW-DF2 force constants of an adsorbate by finite differences in our DFT code, 6 runs (123 atoms): 724 to 2,066 s each on 16 vCPUs (AMD EPYC, Intel Xeon)."]}